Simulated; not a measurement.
{"series": "added Cl, on bare Ge(111), with adatoms and rest atoms (2×2)", "what_changes": "the coverage", "about": "These values are gathered from the members' own records, and the series may have further members that aren't given here. A pair of members is compared in the methods that have both. The methods disagree on it if two put it in opposite orders, each by more than any stated margin, and it's otherwise too close to tell if one is within that margin. Signs are counted likewise. A percentage is null where the mean size is within the margin. Agreement between methods doesn't show that they're right.", "quantities": [{"quantity": "the mean energy of 1/2 Cl₂(g) → Cl(surface), in eV", "methods_and_checks": ["r²SCAN+rVV10, on the lowest structures that a search on learned potentials and DFT's relaxations found. A mean or a change counts from the starting surface. RPBE, rev-vdW-DF2 and HSE06 are single points on the r²SCAN+rVV10 structures and lattice, and of those only rev-vdW-DF2 has dispersion. The cell keeps the untreated lattice, so a modified layer can be strained. Energies have no zero-point, thermal or spin–orbit terms, and none is a barrier. Against measurements, r²SCAN+rVV10 overbound atoms on metals by a mean 12% of their bonds (28% for halogens), where RPBE erred by 5%, and its shifts of levels were off by 38%. Both missed our marks. No binding energy was checked on a semiconductor."], "members": [{"member": "1.2 per nm², or 1/6 for each (1×1) cell of the unreconstructed face", "note": "Back bonds broken in the cell: 6. Added atoms that lie beneath a neighbour: 0. Atoms other than H, N, O, S and halogens that lie over 1.2 Å from the starting places that they best match: 2 Ge (up to 4.0 Å). New bonds among the surface's own atoms: 6 Ge–Ge.", "r²SCAN+rVV10": -2.27, "RPBE": -1.77, "rev-vdW-DF2": -1.99, "HSE06": -2.11}, {"member": "2.4 per nm², or 1/3 for each (1×1) cell of the unreconstructed face", "note": "Back bonds broken in the cell: 6. Added atoms that lie beneath a neighbour: 0. Atoms other than H, N, O, S and halogens that lie over 1.2 Å from the starting places that they best match: 2 Ge (up to 4.0 Å). New bonds among the surface's own atoms: 4 Ge–Ge. Its own record lists a doubt.", "r²SCAN+rVV10": -2.26, "RPBE": -1.77, "rev-vdW-DF2": -2.01, "HSE06": -2.1}, {"member": "3.6 per nm², or 1/2 for each (1×1) cell of the unreconstructed face", "note": "Back bonds broken in the cell: 7. Added atoms that lie beneath a neighbour: 0. Atoms other than H, N, O, S and halogens that lie over 1.2 Å from the starting places that they best match: 2 Ge (up to 5.0 Å). New bonds among the surface's own atoms: 3 Ge–Ge.", "r²SCAN+rVV10": -2.21, "RPBE": -1.72, "rev-vdW-DF2": -1.97, "HSE06": -2.04}, {"member": "4.8 per nm², or 2/3 for each (1×1) cell of the unreconstructed face", "note": "Back bonds broken in the cell: 8. Added atoms that lie beneath a neighbour: 0. Atoms other than H, N, O, S and halogens that lie over 1.2 Å from the starting places that they best match: 2 Ge (up to 6.5 Å). New bonds among the surface's own atoms: 4 Ge–Ge.", "r²SCAN+rVV10": -2.24, "RPBE": -1.73, "rev-vdW-DF2": -1.98, "HSE06": -2.06}, {"member": "7.2 per nm², or 1 for each (1×1) cell of the unreconstructed face", "note": "Back bonds broken in the cell: 9. Added atoms that lie beneath a neighbour: 0. Atoms other than H, N, O, S and halogens that lie over 1.2 Å from the starting places that they best match: 3 Ge (up to 3.4 Å). New bonds among the surface's own atoms: 2 Ge–Ge.", "r²SCAN+rVV10": -2.21, "RPBE": -1.67, "rev-vdW-DF2": -1.95, "HSE06": -2.01}, {"member": "9.6 per nm², or 4/3 for each (1×1) cell of the unreconstructed face", "note": "Back bonds broken in the cell: 11. Added atoms that lie beneath a neighbour: 0. Atoms other than H, N, O, S and halogens that lie over 1.2 Å from the starting places that they best match: 3 Ge (up to 6.3 Å; 1 lifted by over 1.5 Å, and at most 3.2). New bonds among the surface's own atoms: 3 Ge–Ge.", "r²SCAN+rVV10": -2.04, "RPBE": -1.52, "rev-vdW-DF2": -1.79, "HSE06": -1.84}, {"member": "10.8 per nm², or 3/2 for each (1×1) cell of the unreconstructed face", "note": "Back bonds broken in the cell: 11. Added atoms that lie beneath a neighbour: 0. Atoms other than H, N, O, S and halogens that lie over 1.2 Å from the starting places that they best match: 3 Ge (up to 5.9 Å; 3 lifted by over 1.5 Å, and at most 3.4). New bonds among the surface's own atoms: 2 Ge–Ge.", "r²SCAN+rVV10": -1.93, "RPBE": -1.44, "rev-vdW-DF2": -1.7, "HSE06": -1.74}, {"member": "14.4 per nm², or 2 for each (1×1) cell of the unreconstructed face", "note": "Back bonds broken in the cell: 14. Added atoms that lie beneath a neighbour: 0. Atoms other than H, N, O, S and halogens that lie over 1.2 Å from the starting places that they best match: 7 Ge (up to 5.6 Å; 3 lifted by over 1.5 Å, and at most 4.8). New bonds among the surface's own atoms: 2 Ge–Ge.", "r²SCAN+rVV10": -1.67, "RPBE": -1.2, "rev-vdW-DF2": -1.5, "HSE06": -1.44}], "agreement": {"margin": 0.03, "all methods": {"on_each_member's_sign": {"agree": 8, "disagree": 0}, "on_each_pair's_order": {"agree": 21, "disagree": 0, "too_close_to_tell": 7}}, "RPBE against r²SCAN+rVV10": {"on_each_member's_sign": {"agree": 8, "disagree": 0}, "on_each_pair's_order": {"agree": 22, "disagree": 0, "too_close_to_tell": 6}, "mean_difference": 0.501, "mean_absolute_difference_as_percent_of_the_mean_size": 23.8, "mean_absolute_difference_in_changes_between_members_as_percent_of_their_mean_size": 11.0}, "rev-vdW-DF2 against r²SCAN+rVV10": {"on_each_member's_sign": {"agree": 8, "disagree": 0}, "on_each_pair's_order": {"agree": 21, "disagree": 0, "too_close_to_tell": 7}, "mean_difference": 0.243, "mean_absolute_difference_as_percent_of_the_mean_size": 11.5, "mean_absolute_difference_in_changes_between_members_as_percent_of_their_mean_size": 15.2}, "HSE06 against r²SCAN+rVV10": {"on_each_member's_sign": {"agree": 8, "disagree": 0}, "on_each_pair's_order": {"agree": 22, "disagree": 0, "too_close_to_tell": 6}, "mean_difference": 0.186, "mean_absolute_difference_as_percent_of_the_mean_size": 8.9, "mean_absolute_difference_in_changes_between_members_as_percent_of_their_mean_size": 12.2}}}, {"quantity": "the rise of the vacuum level over the slab's inside, in eV", "methods_and_checks": ["r²SCAN+rVV10, on the lowest structures that a search on learned potentials and DFT's relaxations found. A mean or a change counts from the starting surface. RPBE, rev-vdW-DF2 and HSE06 are single points on the r²SCAN+rVV10 structures and lattice, and of those only rev-vdW-DF2 has dispersion. The cell keeps the untreated lattice, so a modified layer can be strained. Energies have no zero-point, thermal or spin–orbit terms, and none is a barrier. Against measurements, r²SCAN+rVV10 overbound atoms on metals by a mean 12% of their bonds (28% for halogens), where RPBE erred by 5%, and its shifts of levels were off by 38%. Both missed our marks. No binding energy was checked on a semiconductor. A rebuilt layer's shift of levels depends on the structure that its search ended in, which all the methods share. In 76 such layers a second search moved it by a mean 22% (0.24 eV) in r²SCAN+rVV10, and by up to 2 eV, with a change of sign. It moved 78 plain overlayers' shifts by a mean 4%, and seven of those by 0.05 to 0.5 eV."], "members": [{"member": "1.2 per nm², or 1/6 for each (1×1) cell of the unreconstructed face", "r²SCAN+rVV10": 0.25, "RPBE": 0.27, "rev-vdW-DF2": 0.24, "HSE06": 0.28}, {"member": "2.4 per nm², or 1/3 for each (1×1) cell of the unreconstructed face", "note": "Its own record lists a doubt.", "r²SCAN+rVV10": 0.31, "RPBE": 0.35, "rev-vdW-DF2": 0.32, "HSE06": 0.37}, {"member": "3.6 per nm², or 1/2 for each (1×1) cell of the unreconstructed face", "RPBE": 0.7, "rev-vdW-DF2": 0.69, "HSE06": 0.74}, {"member": "4.8 per nm², or 2/3 for each (1×1) cell of the unreconstructed face", "r²SCAN+rVV10": 0.83, "RPBE": 0.87, "rev-vdW-DF2": 0.86, "HSE06": 0.93}, {"member": "7.2 per nm², or 1 for each (1×1) cell of the unreconstructed face", "r²SCAN+rVV10": 1.14, "RPBE": 1.17, "rev-vdW-DF2": 1.16, "HSE06": 1.28}, {"member": "9.6 per nm², or 4/3 for each (1×1) cell of the unreconstructed face", "r²SCAN+rVV10": 1.59, "RPBE": 1.63, "rev-vdW-DF2": 1.62, "HSE06": 1.76}, {"member": "10.8 per nm², or 3/2 for each (1×1) cell of the unreconstructed face", "r²SCAN+rVV10": 1.79, "RPBE": 1.82, "rev-vdW-DF2": 1.81, "HSE06": 1.96}, {"member": "14.4 per nm², or 2 for each (1×1) cell of the unreconstructed face", "r²SCAN+rVV10": 1.68, "RPBE": 1.72, "rev-vdW-DF2": 1.72, "HSE06": 1.83}]}, {"quantity": "the energy to take off GeCl(g), in eV"}, {"quantity": "the energy to take off GeCl₂(g), in eV", "methods_and_checks": ["r²SCAN+rVV10. Each value is one local removal from the lowest structure that a search found, with ligands from within 5 Å. What stays behind was only relaxed, so a value is an upper bound, and can jump by several eV between members with the atom that was within reach and how well its hole heals. All the methods share those structures, so their agreement doesn't make such a jump a trend in etching. None has been checked against a measurement. RPBE, rev-vdW-DF2 and HSE06 are single points on the r²SCAN+rVV10 structures and lattice, and of those only rev-vdW-DF2 has dispersion. The cell keeps the untreated lattice, so a modified layer can be strained. Energies have no zero-point, thermal or spin–orbit terms, and none is a barrier."], "members": [{"member": "1.2 per nm², or 1/6 for each (1×1) cell of the unreconstructed face", "note": "Bonds cut: 5 Ge–Ge and 2 Ge–Cl. It had none of its 2 ligands, and took 2 from other atoms. With the rest in its lowest known form it would be 3.07 eV in r²SCAN+rVV10. Its own record lists a doubt.", "r²SCAN+rVV10": 4.05, "RPBE": 2.29, "rev-vdW-DF2": 2.96, "HSE06": 3.73}, {"member": "2.4 per nm², or 1/3 for each (1×1) cell of the unreconstructed face", "note": "Bonds cut: 2 Ge–Ge and 2 Ge–Cl. It had 1 of its 2 ligands, and took 1 from other atoms. Its own record lists a doubt.", "r²SCAN+rVV10": 2.84, "RPBE": 1.81, "rev-vdW-DF2": 2.57, "HSE06": 2.53}, {"member": "3.6 per nm², or 1/2 for each (1×1) cell of the unreconstructed face", "note": "Bonds cut: 2 Ge–Ge and 1 Ge–Cl. It had 1 of its 2 ligands, and took 1 from other atoms.", "RPBE": 1.13, "rev-vdW-DF2": 1.85, "HSE06": 1.97}, {"member": "4.8 per nm², or 2/3 for each (1×1) cell of the unreconstructed face", "note": "Bonds cut: 2 Ge–Ge and 1 Ge–Cl. It had 2 of its 2 ligands already.", "r²SCAN+rVV10": 2.69, "RPBE": 1.38, "rev-vdW-DF2": 2.07, "HSE06": 2.2}, {"member": "7.2 per nm², or 1 for each (1×1) cell of the unreconstructed face", "note": "Bonds cut: 2 Ge–Ge and 1 Ge–Cl. It had 2 of its 2 ligands already.", "r²SCAN+rVV10": 2.19, "RPBE": 0.66, "rev-vdW-DF2": 1.64, "HSE06": 1.6}, {"member": "9.6 per nm², or 4/3 for each (1×1) cell of the unreconstructed face", "note": "Bonds cut: 1 Ge–Ge and 1 Ge–Cl. It had 2 of its 2 ligands already.", "r²SCAN+rVV10": 0.99, "RPBE": 0.11, "rev-vdW-DF2": 0.71, "HSE06": 0.54}, {"member": "10.8 per nm², or 3/2 for each (1×1) cell of the unreconstructed face", "note": "Bonds cut: 1 Ge–Ge and 1 Ge–Cl. It had 2 of its 2 ligands already.", "r²SCAN+rVV10": 0.41, "RPBE": -0.48, "rev-vdW-DF2": 0.17, "HSE06": -0.05}, {"member": "14.4 per nm², or 2 for each (1×1) cell of the unreconstructed face", "note": "Bonds cut: 1 Ge–Ge and 1 Ge–Cl. It had 2 of its 2 ligands already.", "r²SCAN+rVV10": 0.44, "RPBE": -0.96, "rev-vdW-DF2": 0.23, "HSE06": -0.27}]}, {"quantity": "the energy to take off GeCl₄(g), in eV", "methods_and_checks": ["r²SCAN+rVV10. Each value is one local removal from the lowest structure that a search found, with ligands from within 5 Å. What stays behind was only relaxed, so a value is an upper bound, and can jump by several eV between members with the atom that was within reach and how well its hole heals. All the methods share those structures, so their agreement doesn't make such a jump a trend in etching. None has been checked against a measurement. RPBE, rev-vdW-DF2 and HSE06 are single points on the r²SCAN+rVV10 structures and lattice, and of those only rev-vdW-DF2 has dispersion. The cell keeps the untreated lattice, so a modified layer can be strained. Energies have no zero-point, thermal or spin–orbit terms, and none is a barrier."], "members": [{"member": "3.6 per nm², or 1/2 for each (1×1) cell of the unreconstructed face", "note": "Bonds cut: 3 Ge–Ge and 4 Ge–Cl. It had none of its 4 ligands, and took 4 from other atoms. With the rest in its lowest known form it would be 3.68 eV in r²SCAN+rVV10.", "RPBE": 3.8, "rev-vdW-DF2": 4.89, "HSE06": 5.18}, {"member": "4.8 per nm², or 2/3 for each (1×1) cell of the unreconstructed face", "note": "Bonds cut: 3 Ge–Ge and 5 Ge–Cl. It had none of its 4 ligands, and took 4 from other atoms. With the rest in its lowest known form it would be 3.66 eV in r²SCAN+rVV10. Its own record lists a doubt.", "r²SCAN+rVV10": 3.97, "RPBE": 2.11, "rev-vdW-DF2": 3.19, "HSE06": 3.59}, {"member": "7.2 per nm², or 1 for each (1×1) cell of the unreconstructed face", "note": "Bonds cut: 2 Ge–Ge and 3 Ge–Cl. It had 2 of its 4 ligands, and took 2 from other atoms.", "r²SCAN+rVV10": 3.44, "RPBE": 1.62, "rev-vdW-DF2": 2.88, "HSE06": 2.69}, {"member": "9.6 per nm², or 4/3 for each (1×1) cell of the unreconstructed face", "note": "Bonds cut: 1 Ge–Ge and 1 Ge–Cl. It had 3 of its 4 ligands, and took 1 from other atoms.", "r²SCAN+rVV10": 1.09, "RPBE": -0.09, "rev-vdW-DF2": 0.83, "HSE06": 0.41}, {"member": "10.8 per nm², or 3/2 for each (1×1) cell of the unreconstructed face", "note": "Bonds cut: 1 Ge–Ge and 1 Ge–Cl. It had 3 of its 4 ligands, and took 1 from other atoms. With the rest in its lowest known form it would be -0.19 eV in r²SCAN+rVV10.", "r²SCAN+rVV10": 0.38, "RPBE": -1.14, "rev-vdW-DF2": 0.03, "HSE06": -0.38}, {"member": "14.4 per nm², or 2 for each (1×1) cell of the unreconstructed face", "note": "Bonds cut: 1 Ge–Ge and 1 Ge–Cl. It had 3 of its 4 ligands, and took 1 from other atoms.", "r²SCAN+rVV10": 0.18, "RPBE": -1.8, "rev-vdW-DF2": -0.08, "HSE06": -0.84}]}, {"quantity": "the mean energy of 1/2 Cl₂(g) → Cl(surface), with the RPA, in eV", "methods_and_checks": ["r²SCAN+rVV10, as for the other mean energy. The RPA is exact exchange and the random-phase approximation's correlation on PBEsol's orbitals, in the DFT code, as single points without spin on the r²SCAN+rVV10 structures, and rSE adds renormalised single excitations. The slabs have one shifted k-point, or 2×2 where that needed a large correction, and 10 Å or more of vacuum, and the response a cutoff of 200 eV, with the DFT code's own corrections for the mesh and that cutoff. A 2×2 mesh moved three such energies by at most 2%, and six with large corrections by 1 to 22% (about 0.02 eV at most). 400 eV moved three on Si(100) by about 1%. These values haven't been checked against measurements."], "members": [{"member": "4.8 per nm², or 2/3 for each (1×1) cell of the unreconstructed face", "r²SCAN+rVV10": -2.24, "RPA": -2.09, "RPA+rSE": -2.24}, {"member": "7.2 per nm², or 1 for each (1×1) cell of the unreconstructed face", "r²SCAN+rVV10": -2.21, "RPA": -2.06, "RPA+rSE": -2.2}, {"member": "9.6 per nm², or 4/3 for each (1×1) cell of the unreconstructed face", "r²SCAN+rVV10": -2.04, "RPA": -1.89, "RPA+rSE": -2.02}, {"member": "10.8 per nm², or 3/2 for each (1×1) cell of the unreconstructed face", "r²SCAN+rVV10": -1.93, "RPA": -1.79, "RPA+rSE": -1.91}, {"member": "14.4 per nm², or 2 for each (1×1) cell of the unreconstructed face", "r²SCAN+rVV10": -1.67, "RPA": -1.52, "RPA+rSE": -1.65}], "agreement": {"margin": 0.03, "all methods": {"on_each_member's_sign": {"agree": 5, "disagree": 0}, "on_each_pair's_order": {"agree": 9, "disagree": 0, "too_close_to_tell": 1}}, "RPA against r²SCAN+rVV10": {"on_each_member's_sign": {"agree": 5, "disagree": 0}, "on_each_pair's_order": {"agree": 9, "disagree": 0, "too_close_to_tell": 1}, "mean_difference": 0.148, "mean_absolute_difference_as_percent_of_the_mean_size": 7.3, "mean_absolute_difference_in_changes_between_members_as_percent_of_their_mean_size": 1.4}, "RPA+rSE against r²SCAN+rVV10": {"on_each_member's_sign": {"agree": 5, "disagree": 0}, "on_each_pair's_order": {"agree": 9, "disagree": 0, "too_close_to_tell": 1}, "mean_difference": 0.014, "mean_absolute_difference_as_percent_of_the_mean_size": 0.7, "mean_absolute_difference_in_changes_between_members_as_percent_of_their_mean_size": 3.5}}}, {"quantity": "the energy to take off GeCl₃(g), in eV", "methods_and_checks": ["r²SCAN+rVV10. Each value is one local removal from the lowest structure that a search found, with ligands from within 5 Å. What stays behind was only relaxed, so a value is an upper bound, and can jump by several eV between members with the atom that was within reach and how well its hole heals. All the methods share those structures, so their agreement doesn't make such a jump a trend in etching. None has been checked against a measurement. RPBE, rev-vdW-DF2 and HSE06 are single points on the r²SCAN+rVV10 structures and lattice, and of those only rev-vdW-DF2 has dispersion. The cell keeps the untreated lattice, so a modified layer can be strained. Energies have no zero-point, thermal or spin–orbit terms, and none is a barrier."], "members": [{"member": "9.6 per nm², or 4/3 for each (1×1) cell of the unreconstructed face", "note": "Bonds cut: 1 Ge–Ge. It had 3 of its 3 ligands already. For this product no atom was tried with its neighbours' ligands, which could cost less.", "r²SCAN+rVV10": 2.13, "RPBE": 0.96, "rev-vdW-DF2": 1.89, "HSE06": 1.64}, {"member": "10.8 per nm², or 3/2 for each (1×1) cell of the unreconstructed face", "note": "Bonds cut: 1 Ge–Ge. It had 3 of its 3 ligands already. For this product no atom was tried with its neighbours' ligands, which could cost less.", "r²SCAN+rVV10": 1.48, "RPBE": 0.17, "rev-vdW-DF2": 1.29, "HSE06": 0.91}, {"member": "14.4 per nm², or 2 for each (1×1) cell of the unreconstructed face", "note": "Bonds cut: 1 Ge–Ge. It had 3 of its 3 ligands already. For this product no atom was tried with its neighbours' ligands, which could cost less. Its own record lists a doubt.", "r²SCAN+rVV10": 1.23, "RPBE": -0.63, "rev-vdW-DF2": 1.08, "HSE06": 0.29}], "agreement": {"margin": 0.03, "all methods": {"on_each_member's_sign": {"agree": 2, "disagree": 1}, "on_each_pair's_order": {"agree": 3, "disagree": 0}}, "RPBE against r²SCAN+rVV10": {"on_each_member's_sign": {"agree": 2, "disagree": 1}, "on_each_pair's_order": {"agree": 3, "disagree": 0}, "mean_difference": -1.45, "mean_absolute_difference_as_percent_of_the_mean_size": 89.7, "mean_absolute_difference_in_changes_between_members_as_percent_of_their_mean_size": 76.7}, "rev-vdW-DF2 against r²SCAN+rVV10": {"on_each_member's_sign": {"agree": 3, "disagree": 0}, "on_each_pair's_order": {"agree": 3, "disagree": 0}, "mean_difference": -0.193, "mean_absolute_difference_as_percent_of_the_mean_size": 12.0, "mean_absolute_difference_in_changes_between_members_as_percent_of_their_mean_size": 10.0}, "HSE06 against r²SCAN+rVV10": {"on_each_member's_sign": {"agree": 3, "disagree": 0}, "on_each_pair's_order": {"agree": 3, "disagree": 0}, "mean_difference": -0.667, "mean_absolute_difference_as_percent_of_the_mean_size": 41.3, "mean_absolute_difference_in_changes_between_members_as_percent_of_their_mean_size": 50.0}}}]}